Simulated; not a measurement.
{"formula": "Cs(NH3)OH", "space_group": "P2_1/c", "property": "Bader charges", "method": {"name": "r²SCAN+rVV10, with Bader's analysis of the density", "program": "our DFT code", "known_error": "In our tests on over 100 crystals, our DFT code's and VASP's mean charges of an element differed by 0.01 e in the median, and by about 0.3 e at most, in perchlorates, where our DFT code's match a calculation with all the electrons."}, "notes": ["Sites are numbered by element in the order of the structure's list, and are given only where an element's atoms differ by 0.05 e or more.", "A Bader charge is not an oxidation state: in a salt it's usually smaller, and in an alloy it also counts how the atoms share the space.", "Our own script averages the atoms' charges, and gives any maximum of the density on a bond between two like atoms of a non-metal or metalloid to those atoms.", "The remaining notes are on the crystal's structure and ground state.", "The gap in r²SCAN+rVV10 is typically 20 to 30% too narrow, by our tests."], "structure": {"cell": {"a": 4.357, "b": 18.19, "c": 7.945, "beta": 90.07}, "sites": [["Cs", "4e", 0.241, 0.2162, 0.4367], ["Cs", "4e", 0.247, 0.0639, 0.8338], ["O", "4e", 0.2819, 0.0492, 0.2339], ["O", "4e", 0.2728, 0.6962, 0.7447], ["N", "4e", 0.2193, 0.6553, 0.3897], ["N", "4e", 0.245, 0.5707, 0.0065], ["H", "4e", 0.0532, 0.5624, 0.0789], ["H", "4e", 0.1316, 0.0852, 0.197], ["H", "4e", 0.2508, 0.7064, 0.3354], ["H", "4e", 0.2521, 0.6634, 0.5172], ["H", "4e", 0.256, 0.5269, 0.9254], ["H", "4e", 0.2587, 0.6585, 0.8308], ["H", "4e", 0.3876, 0.6205, 0.3462], ["H", "4e", 0.426, 0.5658, 0.0897]], "relaxed_in": "r²SCAN+rVV10", "starting_structure": "a calculated one from the Materials Project"}, "values": {"mean_charges_e": {"Cs": 0.86, "O": -1.35, "N": -1.3, "H": 0.45}, "charges_of_unlike_sites_e": {"H1": 0.4, "H2": 0.54, "H3": 0.43, "H4": 0.43, "H5": 0.41, "H6": 0.53, "H7": 0.41, "H8": 0.44}, "mean_basin_volumes_Å3": {"Cs": 33.7, "O": 17.4, "N": 17.0, "H": 2.6}}, "ground_state": {"method": "r²SCAN+rVV10", "program": "our DFT code", "energy_above_hull_meV_per_atom": 0, "magnetic_order": "none"}, "run_times": {"this_property": ["Our DFT code, r²SCAN+rVV10 single point with Bader charges (56 atoms, 72 k-points): 28 s on 16 vCPUs (AMD EPYC)."]}}